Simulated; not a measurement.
{"formula": "Cu6TiMoSe8", "space_group": "P-42m", "property": "phonon spectrum", "method": {"name": "harmonic phonons by finite displacements in r²SCAN", "program": "The DFT code for the forces and phonopy 4.13 for the interpolation, with our own scripts for the force constants and sums", "known_error": "In our tests on crystals that r²SCAN makes metals without moments, the entropy at 298 K was typically 2% from the measured one and at worst 13% too low (13 crystals), the highest optical frequency at Γ, without any longitudinal shift, typically 4% and at worst 14% (14), and the zone's boundary wasn't tested."}, "notes": ["The force constants are from frozen waves at 6 distinct wavevectors, on a superlattice that is at least 11 Å across. The softest waves were calculated again with more k-points.", "The electrons are smeared by 0.15 eV, which weakens any anomaly that comes from the Fermi surface.", "The sums over the modes are given whether or not the crystal survives to each temperature, and leave out anharmonicity, thermal expansion and the electrons' part.", "The k-points can move a metal's low modes far: in our tests a denser mesh raised one by half in one metal, and made a large imaginary one real in another.", "An instability that the Fermi surface causes between the calculated wavevectors could be missed, as could a weak one to a uniform strain.", "The Debye temperature is that of a Debye spectrum with the same mean frequency, and can lie far from the usual one, which rests on the sound waves.", "The dispersion's lines are in the reciprocal axes of the conventional cell, and run from Γ up to the wave that doubles the primitive cell. A point with * is interpolated, which is least sure for the lowest branches, and can make a real mode imaginary.", "The remaining notes are on the crystal's structure and ground state.", "r²SCAN puts Cu's and Ag's filled d levels too high, so such a compound's gap is typically 0.6 to 1.1 eV too narrow, and can close."], "caution": "Some of these results are doubtful; see the notes after them.", "structure": {"cell": {"a": 5.605, "c": 11.167}, "sites": [["Cu", "2e", 0.5, 0, 0], ["Cu", "2f", 0.5, 0, 0.5], ["Cu", "2g", 0, 0, 0.2494], ["Ti", "1a", 0, 0, 0], ["Mo", "1c", 0, 0, 0.5], ["Se", "4n", 0.2461, 0.2461, 0.3748], ["Se", "4n", 0.2499, 0.2499, 0.8746]], "relaxed_in": "r²SCAN", "starting_structure": "a calculated one, made by putting other elements into a structure from the Materials Project or the Crystallography Open Database and relaxing it with the learned potential PET-OMat"}, "values": {"has_imaginary_modes": false, "highest_frequency_cm-1": 347, "optical_frequencies_at_gamma_cm-1": [39, 39, 69, 69, 73, 76, 76, 78, 84, 127, 133, 133, 138, 141, 141, 146, 146, 147, 150, 150, 153, 169, 175, 179, 182, 183, 183, 184, 187, 188, 188, 194, 194, 195, 198, 198, 202, 221, 249, 311, 311, 312, 341, 341, 345], "frequencies_at_zone_boundary_cm-1": {"Z": [25, 25, 27, 27, 51, 54, 71, 71, 75, 75, 75, 83, 133, 133, 134, 135, 140, 140, 145, 145, 147, 150, 150, 152, 171, 173, 179, 183, 183, 183, 184, 186, 187, 187, 195, 195, 197, 198, 198, 201, 221, 249, 311, 311, 312, 341, 341, 346], "M": [39, 44, 44, 45, 63, 71, 71, 83, 83, 89, 89, 89, 102, 106, 113, 136, 138, 149, 149, 150, 156, 156, 158, 163, 180, 180, 182, 184, 184, 184, 184, 188, 188, 188, 192, 196, 196, 196, 199, 200, 229, 249, 313, 313, 319, 343, 343, 347], "X": [39, 39, 41, 63, 67, 69, 70, 72, 77, 82, 84, 84, 109, 127, 134, 137, 139, 140, 146, 146, 148, 150, 152, 155, 172, 180, 180, 182, 183, 184, 184, 187, 188, 188, 192, 192, 196, 199, 200, 200, 226, 248, 310, 313, 314, 343, 343, 344], "A": [40, 44, 55, 55, 58, 58, 75, 75, 86, 86, 88, 88, 103, 113, 118, 119, 149, 151, 151, 151, 154, 154, 157, 161, 180, 180, 181, 182, 184, 184, 186, 186, 188, 188, 193, 195, 195, 195, 199, 201, 228, 248, 313, 313, 319, 343, 343, 347], "R": [48, 50, 54, 55, 59, 60, 71, 75, 75, 77, 84, 85, 117, 120, 134, 137, 139, 142, 146, 147, 149, 150, 151, 153, 175, 176, 181, 182, 184, 185, 185, 186, 187, 188, 191, 192, 196, 199, 200, 201, 225, 248, 310, 313, 314, 343, 343, 345]}, "dispersion_cm-1": {"(ζ, 0, 0)": {"ζ = 0": [0, 0, 0, 39, 39, 69, 69, 73, 76, 76, 78, 84, 127, 133, 133, 138, 141, 141, 146, 146, 147, 150, 150, 153, 169, 175, 179, 182, 183, 183, 184, 187, 188, 188, 194, 194, 195, 198, 198, 202, 221, 249, 311, 311, 312, 341, 341, 345], "ζ = 1/4*": [26, 27, 47, 51, 56, 58, 71, 73, 74, 79, 79, 84, 118, 133, 133, 137, 140, 141, 146, 146, 148, 149, 152, 153, 174, 175, 179, 182, 183, 184, 185, 185, 186, 188, 193, 193, 197, 197, 199, 201, 224, 249, 311, 312, 313, 342, 342, 344], "ζ = 1/2": [39, 39, 41, 63, 67, 69, 70, 72, 77, 82, 84, 84, 109, 127, 134, 137, 139, 140, 146, 146, 148, 150, 152, 155, 172, 180, 180, 182, 183, 184, 184, 187, 188, 188, 192, 192, 196, 199, 200, 200, 226, 248, 310, 313, 314, 343, 343, 344]}, "(ζ, ζ, 0)": {"ζ = 0": [0, 0, 0, 39, 39, 69, 69, 73, 76, 76, 78, 84, 127, 133, 133, 138, 141, 141, 146, 146, 147, 150, 150, 153, 169, 175, 179, 182, 183, 183, 184, 187, 188, 188, 194, 194, 195, 198, 198, 202, 221, 249, 311, 311, 312, 341, 341, 345], "ζ = 1/4*": [38, 43, 52, 52, 58, 61, 69, 72, 75, 79, 79, 87, 115, 122, 129, 137, 138, 146, 147, 149, 151, 151, 153, 155, 176, 176, 179, 182, 184, 184, 185, 186, 187, 190, 191, 194, 196, 198, 199, 201, 225, 249, 312, 312, 315, 343, 343, 345], "ζ = 1/2": [39, 44, 44, 45, 63, 71, 71, 83, 83, 89, 89, 89, 102, 106, 113, 136, 138, 149, 149, 150, 156, 156, 158, 163, 180, 180, 182, 184, 184, 184, 184, 188, 188, 188, 192, 196, 196, 196, 199, 200, 229, 249, 313, 313, 319, 343, 343, 347]}, "(0, 0, ζ)": {"ζ = 0": [0, 0, 0, 39, 39, 69, 69, 73, 76, 76, 78, 84, 127, 133, 133, 138, 141, 141, 146, 146, 147, 150, 150, 153, 169, 175, 179, 182, 183, 183, 184, 187, 188, 188, 194, 194, 195, 198, 198, 202, 221, 249, 311, 311, 312, 341, 341, 345], "ζ = 1/4*": [14, 14, 28, 35, 35, 70, 70, 71, 74, 76, 76, 84, 130, 133, 133, 138, 140, 140, 145, 145, 147, 150, 150, 152, 170, 174, 179, 183, 183, 183, 183, 186, 187, 187, 194, 194, 196, 198, 198, 202, 221, 249, 311, 311, 312, 341, 341, 345], "ζ = 1/2": [25, 25, 27, 27, 51, 54, 71, 71, 75, 75, 75, 83, 133, 133, 134, 135, 140, 140, 145, 145, 147, 150, 150, 152, 171, 173, 179, 183, 183, 183, 184, 186, 187, 187, 195, 195, 197, 198, 198, 201, 221, 249, 311, 311, 312, 341, 341, 346]}}, "density_of_states": {"bin_width_cm-1": 20, "percent_of_modes": [0, 2, 8, 11, 5, 2, 7, 15, 5, 26, 2, 2, 2, 0, 0, 6, 0, 6]}, "mean_frequency_cm-1": 165, "mean_frequency_by_element_cm-1": {"Cu": 140, "Ti": 289, "Mo": 224, "Se": 161}, "debye_temperature_of_the_mean_frequency_K": 316, "widest_gap_cm-1": 61, "branch_groups": [{"branches": 12, "range_cm-1": [0, 89], "kinetic_energy_percent": {"Se": 49, "Cu": 45}}, {"branches": 12, "range_cm-1": [102, 163], "kinetic_energy_percent": {"Cu": 47, "Se": 42}}, {"branches": 16, "range_cm-1": [169, 202], "kinetic_energy_percent": {"Se": 59, "Cu": 41}}, {"branches": 1, "range_cm-1": [221, 229], "kinetic_energy_percent": {"Se": 82, "Cu": 18}}, {"branches": 1, "range_cm-1": [248, 249], "kinetic_energy_percent": {"Se": 92}}, {"branches": 3, "range_cm-1": [310, 319], "kinetic_energy_percent": {"Mo": 55, "Se": 41}}, {"branches": 3, "range_cm-1": [341, 347], "kinetic_energy_percent": {"Ti": 75, "Se": 22}}], "zero_point_energy_meV_per_atom": 30.6, "vibrational_free_energy_meV_per_atom": {"50 K": 30, "100 K": 25, "200 K": 5, "298 K": -26, "600 K": -165, "1000 K": -408}, "vibrational_entropy_J_per_K_mol_atoms": {"50 K": 4.4, "100 K": 12.6, "200 K": 26.0, "298 K": 35.0, "600 K": 51.9, "1000 K": 64.5}, "isochoric_heat_capacity_J_per_K_mol_atoms": {"50 K": 7.8, "100 K": 16.0, "200 K": 21.8, "298 K": 23.4, "600 K": 24.5, "1000 K": 24.8}, "isochoric_specific_heat_at_298_K_J_per_g_K": 0.324, "mean_on_site_force_constant_N_per_m": {"Cu": 85, "Ti": 262, "Mo": 343, "Se": 145}, "rms_displacement_along_one_axis_at_298_K_Å": {"Cu": 0.118, "Ti": 0.086, "Mo": 0.082, "Se": 0.102}, "rms_displacement_along_one_axis_at_0_K_Å": {"Cu": 0.05, "Ti": 0.041, "Mo": 0.034, "Se": 0.043}, "rms_displacement_by_axis_at_298_K_Å": {"Cu": {"c": 0.118, "perpendicular to c": 0.118}, "Ti": {"c": 0.085, "perpendicular to c": 0.087}, "Mo": {"c": 0.082, "perpendicular to c": 0.082}, "Se": {"c": 0.102, "perpendicular to c": 0.102}}}, "ground_state": {"method": "r²SCAN", "program": "dft", "energy_above_hull_meV_per_atom": 0, "magnetic_order": "none"}, "notes_on_the_results": {"notes": ["The zone's boundary is listed only where a wave doubles the cell. The softest mode there has 53% of its kinetic energy on Se, 33% on Cu and 15% on Mo, and moves the atoms mostly perpendicular to c.", "It's calculated as a metal, without LO–TO splitting, so if the real crystal has a gap, the top of each band of modes may be too low."]}, "run_times": {"this_property": ["r²SCAN single point (16 atoms, 128 k-points): 79 s on 4 vCPUs (Intel Xeon).", "r²SCAN single point, 77 runs: from 23 s (16 atoms, 128 k-points) to 12 min (32 atoms, 256 k-points) on 16 vCPUs (Intel Xeon), summing to 3.1 h.", "phonopy, phonon spectrum and thermal properties from given force constants (16 atoms): 2 s on 4 vCPUs (AMD EPYC).", "phonopy, phonon density of states from given force constants (16 atoms): 1 s on 4 vCPUs (AMD EPYC).", "phonopy, phonon dispersion from given force constants (16 atoms): 1 s on 4 vCPUs (AMD EPYC).", "Together these used 49 vCPU-hours."]}}